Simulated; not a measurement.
{"formula": "CsLiAgCl3", "space_group": "Cmcm", "property": "relaxed structure and formation energy", "method": {"name": "r²SCAN+rVV10", "program": "dft"}, "notes": ["A learned potential took the relaxation's first steps, and DFT finished it. No distortion of lower symmetry was looked for, except any that an order of spins or orbitals brings, so the crystal may be unstable against one.", "The hull is built from a list of measured and predicted phases of these elements, in the same method. Most of those were relaxed by a learned potential and then loosely by DFT, which in a few left the potential's cell as it was.", "In our tests the cohesive energies of 22 transition metals missed by 0.4 eV per atom on average, and a compound carries its elements' errors in proportion.", "A label such as Cl1 counts that element's sites, in the structure's order.", "The formation energy is relative to bcc Cs, bcc Li, fcc Ag and Cl₂ molecules.", "Our list of phases has no other structure of this formula, so none was compared.", "r²SCAN+rVV10 puts Cu's and Ag's filled d levels too high, so such a compound's gap is typically 1 to 2 eV too narrow, and can close."], "values": {"formation_energy_eV_per_atom": -1.697, "energy_above_hull_meV_per_atom": 23, "cohesive_energy_eV_per_atom": 3.28, "band_gap_eV": 3.37, "gap_is_direct": true, "least_direct_gap_eV": 3.37, "density_g_per_cm3": 3.78, "volume_Å3_per_atom": 25.89, "magnetic_order": "none", "dimensions_of_bonding": 3, "is_polar": false, "nearest_neighbours_Å": {"Li–Cl": 2.32, "Ag–Cl": 2.55, "Cs–Cl": 3.53}, "neighbours": {"Cs": "12 Cl (4 at 3.53, 4 at 3.94 and 4 at 4.06 Å), 1 Ag at 3.78 Å and 1 Li at 3.87 Å [distorted CsCl₁₂ cuboctahedron]", "Li": "5 Cl (1 at 2.32 and 4 at 2.50 Å) [LiCl₅ square pyramid]", "Ag": "5 Cl (1 at 2.55 and 4 at 2.67 Å) [AgCl₅ square pyramid]", "Cl1": "1 Li at 2.32 Å, 1 Ag at 2.55 Å and 4 Cs at 3.53 Å", "Cl2": "2 Li at 2.50 Å, 2 Ag at 2.67 Å and 4 Cs (2 at 3.94 and 2 at 4.06 Å)"}, "shortest_distances_of_other_pairs_Å": {"Li–Li": 3.72, "Li–Ag": 3.8, "Ag–Ag": 3.84}, "lowest_mixture_of_other_formulas": [{"formula": "CsAgCl2", "space_group": "Cmcm", "share_of_atoms": 0.667, "formation_energy_eV_per_atom": -1.518, "structure_is_from": "the Materials Project"}, {"formula": "LiCl", "space_group": "Fm-3m", "share_of_atoms": 0.333, "formation_energy_eV_per_atom": -2.126, "structure_is_from": "the Materials Project"}], "energy_above_that_mixture_meV_per_atom": 23}, "structure": {"cell": {"a": 7.068, "b": 12.524, "c": 7.02}, "sites": [["Cs", "4c", 0, 0.2396, 0.25], ["Li", "4c", 0, 0.5486, 0.25], ["Ag", "4c", 0, 0.9375, 0.25], ["Cl", "4c", 0, 0.734, 0.25], ["Cl", "8e", 0.2631, 0, 0]], "relaxed_in": "r²SCAN+rVV10", "before_relaxation": {"source": "a calculated one from the Alexandria database", "space_group": "Cmcm", "cell": {"a": 7.151, "b": 13.066, "c": 7.124}, "sites": [["Cs", "4c", 0, 0.2369, 0.25], ["Li", "4c", 0, 0.5509, 0.25], ["Ag", "4c", 0, 0.9331, 0.25], ["Cl", "4c", 0, 0.7343, 0.25], ["Cl", "8e", 0.2618, 0, 0]]}}, "notes_on_the_results": {"notes": ["Through its 5 Cl, Li shares edges with 2 Li and 2 Ag, and corners with 5 Ag. Through its 5 Cl, Ag shares edges with 2 Li and 2 Ag, and corners with 5 Li. That count leaves out Cs.", "No moments survive from a start with parallel spins.", "The band gap is direct, at Γ."], "on_the_method": {"known_error": "On compounds with a large volume per atom in our tests, it missed measured formation enthalpies by 0.06 eV per atom and volumes by 1.7% on average. Its competing phases and elements may have used any of our builds. Put on one zero, their energies agreed within 0.13 meV per atom in nine of ten, but about one magnetic run in fifty ended in another state."}}, "run_times": {"relaxation_and_ground_state": ["The learned potential PET-MAD, first guess at the structure, which DFT may not use (12 atoms): 10 s on 4 vCPUs (AMD EPYC).", "r²SCAN+rVV10 single point, 2 runs (12 atoms): 7 s (36 k-points, spin-polarised) and 8 s (128 k-points) on 4 vCPUs (AMD EPYC).", "r²SCAN+rVV10 relaxation (12 atoms, 36 k-points, 5 steps): 15 s on 16 vCPUs (AMD EPYC).", "r²SCAN+rVV10 single point with band energies (12 atoms, 36 k-points, bands at 55 k-points): 10 s on 16 vCPUs (Intel Xeon).", "r²SCAN+rVV10 single point with band energies (12 atoms, 36 k-points, bands at 4 k-points): 7 s on 4 vCPUs (AMD EPYC).", "Together these used 8.8 vCPU-minutes."]}}